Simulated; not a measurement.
{"formula": "YMoN2", "space_group": "Pnma", "property": "orbital make-up of the electronic states", "method": {"name": "r²SCAN, with Löwdin's projections of the states", "program": "our DFT code", "known_error": "In our tests on 61 crystals, our DFT code and VASP agreed within 0.05 eV on a centre and 1 point on a share nine times in ten, but another choice of orbitals often changes a share by 10 to 60% of itself, and typically moves a centre by 0.1 eV, or by 0.3 for an early metal's d and 0.7 for a metal's p."}, "notes": ["Our DFT code projects the states on free atoms' orbitals, made orthogonal by Löwdin's method, and our own script averages over energy, so counts and shares are approximate.", "A shell's centre is the mean energy of the middle 80% of its filled states, over all its element's atoms, and its marks are the means around their 10% and 90% points. Its count includes its share of the bonds, so a formally empty shell has one too.", "What a shell has below the lowest energy that is counted, as in the 2s bands of N, O and F, is left out, so its count can be short.", "Energies are from the Fermi level, and states are counted down to −12 eV. A shell may have gaps between its marks, so its centre is a mean and needn't be a level. Weight in a distant band can pull a mark far out, and the centre too.", "Densities of states are of both spins, and are converged to about 5%, except beside narrow peaks and in dips. Those at the Fermi level are averaged over about 0.1 eV, so beside a steep edge they take in its tail.", "The rest of the states lies in shells that aren't named, such as most elements' outer s, or in no orbital, as between the atoms. Most metals' empty p shells aren't projected on, so their neighbours' counts and shares take in part of that weight.", "The d shell of Y is wide enough to take in part of the neighbours' states, so its weight in the filled states and at the Fermi level can be too high."], "structure": {"cell": {"a": 5.705, "b": 3.189, "c": 10.548}, "sites": [["Y", "4c", 0.0777, 0.25, 0.1468], ["Mo", "4c", 0.4364, 0.25, 0.9083], ["N", "4c", 0.1649, 0.25, 0.7496], ["N", "4c", 0.2589, 0.25, 0.4928]], "relaxed_in": "r²SCAN", "starting_structure": "a calculated one from the Alexandria database"}, "values": {"filled_shells": {"Y 4d": {"electrons_per_atom": 1.5, "centre_eV": -3.52, "lower_mark_eV": -5.8, "upper_mark_eV": -0.9}, "Mo 4d": {"electrons_per_atom": 4.5, "centre_eV": -3.41, "lower_mark_eV": -5.9, "upper_mark_eV": -0.6}, "N 2p": {"electrons_per_atom": 4.1, "centre_eV": -3.88, "lower_mark_eV": -5.9, "upper_mark_eV": -1.3}}, "states_at_the_fermi_level_per_eV_per_atom": 0.077, "mean_states_per_eV_per_atom_in_ranges_from_the_fermi_level": {"−1.5 to 0 eV": 0.4, "−0.3 to 0 eV": 0.2, "0 to 0.3 eV": 0.059, "0 to 1.5 eV": 0.18}, "shares_at_the_fermi_level_percent": {"Mo 4d": 53, "N 2p": 31, "Y 4d": 11, "the rest": 5}, "states_at_the_fermi_level_per_eV_per_atom_of_its_element": {"Y 4d": 0.034, "Mo 4d": 0.16, "N 2p": 0.048}}, "ground_state": {"method": "r²SCAN", "program": "our DFT code", "energy_above_hull_meV_per_atom": 0, "magnetic_order": "none"}, "notes_on_the_results": {"notes": ["Within 1.5 eV of the Fermi level the density of states, per eV and atom and averaged over about 0.1 eV, is highest (0.59) at −1.05 eV. It stays above half of that from −1.93 to −0.23 eV. Within 1.5 eV of the Fermi level it is lowest (0.058) at +0.15 eV."]}, "run_times": {"this_property": ["Our DFT code, r²SCAN single point with density of states (16 atoms, 264 k-points, 1,764-point k-mesh for the density of states): 22 s on 16 vCPUs (AMD EPYC)."]}}